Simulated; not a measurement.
{"formula": "Na2CuMnF8", "space_group": "Cmmm", "property": "magnetic ground state among collinear orders", "method": {"name": "r²SCAN+U (U = 3 eV on Cu and 1.7 eV on Mn)", "program": "dft", "known_error": "On oxides and halides with a U in our tests, it told rightly whether a magnet has a net moment or is an antiferromagnet in 158 of 184, missed measured ordered moments by 0.3 μB on average, and gave an order to 10 of 11 that really have none. Its competing phases and elements may have used any of our builds. Put on one zero, their energies agreed within 0.13 meV per atom in nine of ten, but about one magnetic run in fifty ended in another state."}, "notes": ["The moments are spins alone, and a site's is that within a sphere whose radius is about 0.4 of its atom's shortest bond.", "A label such as F1 counts that element's sites, in the structure's order.", "In our tests on five chlorides and bromides, the gap in r²SCAN with a U was up to 1.5 eV too narrow. We have tested no fluoride, whose gap may be several eV too narrow.", "Where Cu is beyond divalent, the gap and the moments can be false: r²SCAN with a U gave both to LaCuO₃, whose films are paramagnetic metals (Wang et al., arXiv:2504.07369, 2025)."], "caution": "Some of these results are doubtful; see the notes after them.", "values": {"magnetic_order": "antiferromagnetic", "kind_of_order_is_decided_in_this_method": false, "net_moment_μB_per_formula_unit": 0.0, "site_moments_μB": {"Cu": [0.77, -0.77], "Mn": [2.49, -2.49], "F1": [0.04, -0.04]}, "list_of_orders": [{"order": "the ground state's order (spins opposed in all of the Cu–Mn pairs at 3.21 Å and half of the Cu–Cu pairs at 4.87 Å)", "energy_meV_per_magnetic_atom": -23}, {"order": "spins opposed in all of the Cu–Mn pairs at 3.21 Å and all of the Cu–Cu pairs at 4.87 Å", "energy_meV_per_magnetic_atom": -23}, {"order": "Cu opposed to Mn (spins opposed in all of the Cu–Mn pairs at 3.21 Å and none of the Cu–Cu pairs at 4.87 Å)", "energy_meV_per_magnetic_atom": -23}, {"order": "parallel spins", "energy_meV_per_magnetic_atom": 0}]}, "structure": {"cell": {"a": 6.687, "b": 7.078, "c": 6.414}, "sites": [["Na", "4k", 0, 0, 0.247], ["Cu", "2b", 0.5, 0, 0], ["Mn", "2c", 0.5, 0, 0.5], ["F", "4g", 0.2287, 0, 0], ["F", "4h", 0.2312, 0, 0.5], ["F", "8n", 0, 0.3258, 0.2906]], "relaxed_in": "r²SCAN+U (U = 3 eV on Cu and 1.7 eV on Mn)", "starting_structure": "a calculated one from the Alexandria database"}, "ground_state": {"method": "r²SCAN+U", "program": "dft", "energy_above_hull_meV_per_atom": 35}, "notes_on_the_results": {"notes": ["By their coarse meshes of k-points, the list's energies can be several meV off.", "The crystal's relaxation began in space group P-1 with 12 atoms in the primitive cell, and ended within 0.03 Å of the higher symmetry of space group Cmmm.", "The magnetic order is undecided, since the lowest states are too close to rank with confidence. One of them has a net moment of 2.0 μB per formula unit, and the values are for another. Spins are opposed in all of the Cu–Mn pairs at 3.21 Å. The spins form alternating (1 −1 2) layers, 2.7 Å apart.", "This is the lowest state found from ten collinear starts. The list's distances and energies, per Cu or Mn atom, are from rougher runs with fewer k-points, on the structure relaxed from parallel spins. With the two compared states relaxed and with the full k-points, this state lies 23 meV per Cu or Mn atom below parallel spins. The gap depends on the order: in r²SCAN+U and on the same k-points, another state, with a net moment of 2.0 μB per formula unit, has a gap that is 0.06 eV narrower. The list leaves out further states, from −11.9 up.", "The electrons with a U may settle in several states, and this is the lowest that a search found in this cell."]}}